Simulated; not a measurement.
{"formula": "C8H18MnN16O6", "space_group": "P-1", "property": "Bader charges", "method": {"name": "r²SCAN+rVV10, with Bader's analysis of the density", "program": "our DFT code", "known_error": "In our tests on over 100 crystals, our DFT code's and VASP's mean charges of an element differed by 0.01 e in the median, and by about 0.3 e at most, in perchlorates, where our DFT code's match a calculation with all the electrons."}, "notes": ["Sites are numbered by element in the order of the structure's list, and are given only where an element's atoms differ by 0.05 e or more.", "A Bader charge is not an oxidation state: in a salt it's usually smaller, and in an alloy it also counts how the atoms share the space.", "Our own script averages the atoms' charges, and gives any maximum of the density on a bond between two like atoms of a non-metal or metalloid to those atoms.", "The remaining notes are on the crystal's structure and ground state.", "Without a U, the gap in r²SCAN+rVV10 of a compound with moments on an open d shell can be several times too narrow.", "r²SCAN+rVV10 can choose the wrong magnetic order, or give one to a crystal that really has none."], "caution": "The crystal's structure or ground state is in some doubt; see the notes after the results.", "values": {"mean_charges_e": {"Mn": 1.59, "C": 0.51, "O": -1.28, "N": -0.46, "H": 0.51}, "charges_of_unlike_sites_e": {"C1": 1.02, "C2": 1.02, "C3": 0.0, "C4": 0.0, "N1": -0.12, "N2": -0.08, "N3": -0.76, "N4": -0.24, "N5": -0.87, "N6": -0.13, "N7": -0.73, "N8": -0.71, "H1": 0.63, "H2": 0.64, "H3": 0.57, "H4": 0.12, "H5": 0.63, "H6": 0.63, "H7": 0.13, "H8": 0.64, "H9": 0.64}, "mean_basin_volumes_Å3": {"Mn": 10.2, "C": 8.5, "O": 18.6, "N": 13.1, "H": 2.7}}, "structure": {"cell": {"a": 6.159, "b": 6.675, "c": 12.06, "alpha": 84.2, "beta": 89.96, "gamma": 66.97}, "sites": [["Mn", "1a", 0, 0, 0], ["C", "2i", 0.281, 0.189, 0.6988], ["C", "2i", 0.3907, 0.7367, 0.5571], ["C", "2i", 0.432, 0.2476, 0.5165], ["C", "2i", 0.4625, 0.2058, 0.628], ["O", "2i", 0.0245, 0.7168, 0.9176], ["O", "2i", 0.3525, 0.3903, 0.1187], ["O", "2i", 0.373, 0.8023, 0.045], ["N", "2i", 0.0428, 0.8209, 0.244], ["N", "2i", 0.0642, 0.728, 0.6221], ["N", "2i", 0.0637, 0.2115, 0.6649], ["N", "2i", 0.1032, 0.1384, 0.8425], ["N", "2i", 0.1722, 0.7541, 0.5293], ["N", "2i", 0.2127, 0.6957, 0.7045], ["N", "2i", 0.3082, 0.1434, 0.8098], ["N", "2i", 0.4168, 0.6997, 0.6682], ["H", "2i", 0.0988, 0.7018, 0.8451], ["H", "2i", 0.107, 0.3303, 0.0899], ["H", "2i", 0.0826, 0.7697, 0.4504], ["H", "2i", 0.2673, 0.2718, 0.4738], ["H", "2i", 0.334, 0.5422, 0.0997], ["H", "2i", 0.4083, 0.3531, 0.1972], ["H", "2i", 0.3725, 0.8196, 0.3288], ["H", "2i", 0.4754, 0.8358, 0.0972], ["H", "2i", 0.4707, 0.744, 0.9813]], "relaxed_in": "r²SCAN+rVV10", "starting_structure": "a measured one from the Crystallography Open Database"}, "ground_state": {"method": "r²SCAN+rVV10", "program": "our DFT code", "energy_above_hull_meV_per_atom": 234, "magnetic_order": "ferromagnetic", "kind_of_order_is_decided_in_this_method": false}, "notes_on_the_results": {"notes": ["The remaining notes are on the crystal's structure and ground state.", "Its volume ends 6% smaller than in the measured structure from which it began. The calculation leaves out thermal and zero-point expansion.", "The magnetic order is undecided, since the lowest states are too close to rank with confidence."]}, "run_times": {"this_property": ["Our DFT code, r²SCAN+rVV10 single point with Bader charges (49 atoms, 108 k-points, spin-polarised): 95 s on 16 vCPUs (AMD EPYC)."]}}